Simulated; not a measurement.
{"formula": "Ag3IrBr2F6", "space_group": "C2/m", "property": "a calculation that gave no result", "of": {"calculation": "magnetocrystalline anisotropy", "settings": {"functional": "r2SCAN", "self-consistent": false}}, "method": {"name": "magnetocrystalline anisotropy, for the crystal as relaxed in r²SCAN", "program": "dft"}, "notes": ["The remaining notes are on the crystal's structure and ground state.", "The magnetic orders were compared without spin–orbit coupling, which is strong on Ir, and can change which is lowest.", "r²SCAN can choose the wrong magnetic order, or give one to a crystal that really has none."], "caution": "The crystal's structure or ground state is in some doubt; see the notes after the results.", "structure": {"cell": {"a": 13.439, "b": 6.741, "c": 4.721, "beta": 88.87}, "sites": [["Ag", "2a", 0, 0, 0], ["Ag", "4f", 0.25, 0.25, 0.5], ["Ir", "2d", 0, 0.5, 0.5], ["Br", "4i", 0.1883, 0, 0.1323], ["F", "4i", 0.3862, 0, 0.739], ["F", "8j", 0.0653, 0.2925, 0.7076]], "relaxed_in": "r²SCAN", "starting_structure": "a calculated one from the Alexandria database"}, "ground_state": {"method": "r²SCAN", "program": "dft", "energy_above_hull_meV_per_atom": 0, "magnetic_order": "antiferromagnetic"}, "notes_on_the_results": {"notes": ["The anisotropy is not settled, since second variation couldn't be solved, and self-consistent runs alone aren't made for an order of so low a symmetry. The finest k-mesh has 96 points, with a smearing of 0.1 eV.", "The remaining notes are on the crystal's structure and ground state.", "Without a U, the gap in r²SCAN of a compound with moments on an open d shell can be several times too narrow."]}, "run_times": {"this_calculation": ["r²SCAN single point with force-theorem magnetic anisotropy, stopped by an error (24 atoms, 96 k-points, spin-polarised): 3.1 min on 16 vCPUs (Intel Xeon).", "r²SCAN single point (24 atoms, 96 k-points, spin-polarised): 32 s on 16 vCPUs (AMD EPYC).", "pymatgen, Ewald sums of magnetic dipoles: 1 s on 4 vCPUs (AMD EPYC).", "Together these used 58 vCPU-minutes."]}}